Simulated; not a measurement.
{"formula": "KCrF6", "space_group": "R-3", "property": "refractive index and optical absorption", "method": {"name": "r²SCAN+U by independent particles, moved to HSE06's gap, without excitons, local fields, phonons or spin–orbit coupling", "program": "dft", "known_error": "We have no test on magnets, and in our tests on 54 other crystals with direct gaps over 1.2 eV, it missed the refractive index measured below the gap by 3% on average."}, "notes": ["The onsets share the error of HSE06's gap. In our tests on 44 magnetic insulators of 3d metals, HSE06 missed the measured gap, mostly an edge of absorption, by 0.7 eV on average, and was usually too wide.", "The remaining notes are on the crystal's structure and ground state.", "In our tests on five chlorides and bromides, the gap in r²SCAN with a U was up to 1.5 eV too narrow. We have tested no fluoride, whose gap may be several eV too narrow.", "r²SCAN+U can choose the wrong magnetic order, or give one to a crystal that really has none."], "caution": "Some of these results are doubtful; see the notes after them.", "structure": {"cell": {"a": 7.3, "c": 7.15}, "sites": [["K", "3a", 0, 0, 0], ["Cr", "3b", 0, 0, 0.5], ["F", "18f", 0.0704, 0.2232, 0.6431]], "relaxed_in": "r²SCAN+U (U = 1 eV on Cr)", "starting_structure": "a calculated one from the Materials Project"}, "values": {"refractive_index_at_long_wavelengths": 1.69, "electronic_permittivity": 2.87, "refractive_index_at_589_nm": 1.75, "refractive_index_at_589_nm_by_polarisation": {"across c": 1.74, "along c": 1.75}, "birefringence_at_long_wavelengths": 0.008, "birefringence_at_589_nm": 0.011, "abbe_number": 16, "onset_of_direct_absorption_at_1_per_μm_eV": 2.9, "onset_above_band_gap_eV": 0.07, "onset_of_direct_absorption_at_10_per_μm_eV": 4.46, "direct_absorption_at_589_nm_per_μm": 0, "efficiency_of_an_ideal_solar_cell_0.5_μm_thick_by_direct_absorption_percent": 3.3}, "ground_state": {"method": "r²SCAN+U", "program": "dft", "energy_above_hull_meV_per_atom": 0, "magnetic_order": "ferromagnetic", "kind_of_order_is_decided_in_this_method": false}, "notes_on_the_results": {"notes": ["Every transition is moved up by 1.99 eV, which makes the least direct gap 2.83 eV, as in HSE06. That is also its band gap, to within 0.02 eV.", "The transition across r²SCAN+U's least direct gap, at Γ, is forbidden or nearly so: its Kane energy 2|p|²/m is under 0.01 eV. No transition at that point up to 3.0 eV higher has a mean Kane energy of 1 eV.", "Up to 10 eV, the mean ε₂, smoothed, has 6 peaks, of which the lowest in energy and the most prominent are 0.21 at 3.1 eV, 3.5 at 5.0 eV, 2.0 at 7.3 eV and 3.3 at 8.7 eV.", "Sunlight (AM1.5G) offers 2.9 mA/cm² above the band gap of 2.82 eV, of which a film 500 nm thick on a mirror, with no reflection at its front, absorbs 1.4. With only the radiative loss of a perfect absorber with that gap, a film's efficiency would be 3.3%. That is as uncertain as the absorption near the edge.", "The shift exceeds the gap that it corrects, so the strength of the absorption near the edge is uncertain. Where that absorption is strong, the index is uncertain too, even at long wavelengths. In a magnet one shift for all transitions is crude, and those within an ion's own shell, which colour many such crystals, are missing.", "The remaining notes are on the crystal's structure and ground state.", "The magnetic order is undecided, since the lowest states are too close to rank with confidence."]}, "run_times": {"this_property": ["HSE06 single point with band energies (8 atoms, 81 k-points, bands at 4 k-points, spin-polarised): 45 s on 16 vCPUs (Intel Xeon).", "r²SCAN+U single point with independent-particle optics, 2 runs (8 atoms, 432 k-points, spin-polarised): 32 s (1 k-point for the optics, 16 empty bands) and 12 min (30 empty bands) on 4 vCPUs (AMD EPYC).", "Together these used 62 vCPU-minutes."]}}